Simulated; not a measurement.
{"formula": "FeMoCl6", "space_group": "P-31c", "property": "Bader charges", "method": {"name": "r²SCAN+U+rVV10 (U = 2.5 eV on Fe and 2.7 eV on Mo), with Bader's analysis of the density", "program": "our DFT code", "known_error": "In our tests on over 100 crystals, our DFT code's and VASP's mean charges of an element differed by 0.01 e in the median, and by about 0.3 e at most, in perchlorates, where our DFT code's match a calculation with all the electrons."}, "notes": ["A Bader charge is not an oxidation state: in a salt it's usually smaller, and in an alloy it also counts how the atoms share the space.", "Our own script averages the atoms' charges, and gives any maximum of the density on a bond between two like atoms of a non-metal or metalloid to those atoms.", "The remaining notes are on the crystal's structure and ground state.", "r²SCAN+U+rVV10 can choose the wrong magnetic order, or give one to a crystal that really has none."], "caution": "The crystal's structure or ground state is in some doubt; see the notes after the results.", "values": {"mean_charges_e": {"Fe": 1.67, "Mo": 1.75, "Cl": -0.57}, "mean_basin_volumes_Å3": {"Fe": 9.2, "Mo": 13.8, "Cl": 27.8}}, "structure": {"cell": {"a": 6.159, "c": 11.587}, "sites": [["Fe", "2a", 0, 0, 0.25], ["Mo", "2c", "1/3", "2/3", 0.25], ["Cl", "12i", 0.0123, 0.3251, 0.1314]], "relaxed_in": "r²SCAN+U+rVV10 (U = 2.5 eV on Fe and 2.7 eV on Mo)", "starting_structure": "a calculated one from the Open Quantum Materials Database"}, "ground_state": {"method": "r²SCAN+U+rVV10", "program": "our DFT code", "energy_above_hull_meV_per_atom": 0, "magnetic_order": "antiferromagnetic", "kind_of_order_is_decided_in_this_method": false}, "notes_on_the_results": {"notes": ["The remaining notes are on the crystal's structure and ground state.", "The magnetic order is undecided, since the lowest states are too close to rank with confidence.", "The gap depends on the order: in r²SCAN+U+rVV10 and on the same k-points, another state, with a net moment of 2.0 μB per formula unit, has a gap that is 0.12 eV narrower.", "The gap in r²SCAN+U+rVV10 may be too narrow, but a U on Mo or W can also open a gap in a crystal that is really a metal."]}, "run_times": {"this_property": ["Our DFT code, r²SCAN+U+rVV10 single point with Bader charges (16 atoms, 144 k-points, spin-polarised): 33 s on 16 vCPUs (AMD EPYC)."]}}